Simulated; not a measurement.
{"formula": "MnC12N4H8Se2Cl2", "space_group": "P-1", "property": "lattice thermal conductivity", "of": {"temperature_K": 600}, "method": {"name": "the phonons' Boltzmann equation with three-phonon, four-phonon and isotope scattering but none by spins, and wave-like tunnelling between branches, on forces from r²SCAN+rVV10", "program": "The DFT code, phono3py 4.13 and FourPhonon 1.3, with our own scripts for the force constants", "known_error": "In our tests near 300 K, some in PBEsol, crystals that were too anharmonic for this method or had imaginary modes came out at 0.3 to 4 times the measured value."}, "notes": ["The forces are those of the antiferromagnetic state that was calculated, at 0 K. Heat that the spins carry is left out, and so is their scattering of phonons. That scattering would lower the lattice's part, above all where the spins are disordered. In our test at 300 K, MnF₂, MnO and MnTe, and NiO and Fe₂O₃ with a U, came out at 0.7 to 1.4 times their measured conductivities, but Cr₂O₃ at 3.4 times.", "An element's sites are numbered in the order in which the structure lists them.", "Wavevectors q are in the reciprocal axes of the conventional cell.", "The remaining notes are on the crystal's structure and ground state.", "Without a U, the gap in r²SCAN+rVV10 of a compound with moments on an open d shell can be several times too narrow.", "r²SCAN+rVV10 can choose the wrong magnetic order, or give one to a crystal that really has none."], "caution": "Some of these results are doubtful; see the notes after them.", "values": {"conductivity_W_per_m_K": null}, "structure": {"cell": {"a": 3.693, "b": 9.228, "c": 10.59, "alpha": 79.65, "beta": 82.22, "gamma": 82.74}, "sites": [["Mn", "1a", 0, 0, 0], ["C", "2i", 0.0635, 0.5066, 0.6842], ["C", "2i", 0.0593, 0.3545, 0.1363], ["C", "2i", 0.0739, 0.4803, 0.1858], ["C", "2i", 0.0934, 0.7675, 0.7821], ["C", "2i", 0.2078, 0.6217, 0.6015], ["C", "2i", 0.2217, 0.7556, 0.6482], ["N", "2i", 0.1335, 0.8967, 0.8161], ["N", "2i", 0.3535, 0.8744, 0.5759], ["H", "2i", 0.0519, 0.4023, 0.652], ["H", "2i", 0.1672, 0.3452, 0.0377], ["H", "2i", 0.195, 0.5737, 0.1255], ["H", "2i", 0.3136, 0.6145, 0.502], ["Se", "2i", 0.3326, 0.0133, 0.6742], ["Cl", "2i", 0.4911, 0.1687, 0.8959]], "relaxed_in": "r²SCAN+rVV10", "starting_structure": "a measured one from the Crystallography Open Database"}, "ground_state": {"method": "r²SCAN+rVV10", "program": "dft", "energy_above_hull_meV_per_atom": 302, "magnetic_order": "antiferromagnetic"}, "notes_on_the_results": {"notes": ["The conductivity isn't settled, since the calculation gives its phonons a mean width of 12.5% of their frequencies, which is too wide for the method, whose limit is 8%. That width may be the method's error, since the crystal has stiff bonds, with phonons up to 3210 cm⁻¹, and where such bonds swing, as in a molecular ion, this method can overstate four-phonon scattering. Without four-phonon scattering, whose calculated rates are unsure once they are so high, the mean width would be 3.0%. The fitted force constants give no imaginary phonon.", "Much of the heat would pass by tunnelling between modes, which this method overestimates in a crystal of weakly bound layers, chains or molecules. The solution itself came to 1.37 W/(m K), as a mean over directions. That and the figures below may be far off, and count as no values. In our tests, crystals that were too anharmonic mostly came out at 0.4 to 0.9 times their measured conductivities, but CuI at 4 times. The force constants were fitted to the forces in 70 randomly displaced supercells, with Born charges found by perturbation theory with PBEsol+U, on the crystal as relaxed in that, with a U of 3.9 eV on Mn.", "By direction, the solution came to 0.80 W/(m K) along a, 1.31 along b and 1.96 along c, and its principal values are 0.43, 1.40 and 2.28. The lowest lies 32° from a. The lowest isn't settled, since much of it is tunnelling between modes, which this method overestimates across weakly bound layers or chains. The middle principal value, 1.40, may be too high, since 84% of it is tunnelling between modes, which this method overestimates across weakly bound chains or molecules.", "The heat capacity is 2.37 MJ/(m³ K). In displacements as large as classical thermal motion's, the cubic forces are 17% of the harmonic ones. The strongest bonds set that figure, which says little of a loosely held atom. Over all the modes, most of which carry little heat, the phonons' widths are on average 12.5% of their frequencies, and would be 3.0% without four-phonon scattering. Four-phonon collisions make 41% of the scattering of those that carry the heat.", "Half of the heat is carried by phonons below 45 cm⁻¹, and nine tenths below 116, in a spectrum that reaches 3210 and whose widest gap runs from 1631 to 3158. Half is carried by free paths of over 2.2 nm, in modes that hold 1.5% of the heat capacity. Half is carried by phonons that are faster than 1.7 km/s, and half by those that live longer than 1.4 ps. These medians follow whichever modes still carry the heat, so more scattering can raise them.", "By frequency, in steps of 20 cm⁻¹ from zero, the shares of the heat are 10, 35, 19, 13, 9, 5, 2, 2, 1 and 1%, with 5% above 200. By branch, counted from the lowest at each wavevector, the first 6 carry 16, 27, 16, 8, 6 and 4%, and the other 81 together 23%.", "These are the 8 modes with the largest shares of the heat on this mesh of 165 wavevectors, each with its number of equivalent wavevectors, its frequency, speed and lifetime, and their joint share: branch 3 at q = (1/11, 0, 0), ×2, 29 cm⁻¹, 3.2 km/s, 5.2 ps, 4.8%; branch 2 at q = (1/11, 0, 0), ×2, 14 cm⁻¹, 2.0 km/s, 11 ps, 3.9%; branch 3 at q = (0, 1/5, 0), ×2, 25 cm⁻¹, 2.9 km/s, 4.6 ps, 2.9%; branch 1 at q = (1/11, 0, 0), ×2, 13 cm⁻¹, 2.4 km/s, 5.0 ps, 2.5%; branch 2 at q = (0, 1/5, 0), ×2, 15 cm⁻¹, 2.0 km/s, 7.3 ps, 2.2%; branch 1 at q = (1/11, 1/5, 0), ×2, 20 cm⁻¹, 1.9 km/s, 5.2 ps, 1.5%; branch 1 at q = (1/11, −1/5, 0), ×2, 20 cm⁻¹, 2.0 km/s, 5.4 ps, 1.5%; branch 2 at q = (−1/11, 1/5, 1/3), ×2, 33 cm⁻¹, 2.5 km/s, 2.9 ps, 1.4%. The modes nearest Γ also stand for the longer waves that the mesh misses, so their shares, and those of the lowest frequencies, depend on the mesh. The four-phonon rates are sampled at random, so the lifetime and share of a mode that is scattered mostly that way can be far off.", "It would be 26% higher without four-phonon scattering, the same with one isotope of each element, and 1% lower by relaxation times, which treat every collision as resisting the flow. Tunnelling between modes gives 79% of it, or 1.1 W/(m K), which is left out of the shares of the heat above. Our own correction for the longest sound waves, which phono3py's mesh samples poorly, gives 2% of the conductivity. In grains of 100 nm, whose walls scatter every phonon, it is 1.36 W/(m K), or 99% as much. That includes 1.1 W/(m K) of tunnelling, which was calculated again with the walls' scattering added to the modes' widths. Of the heat in those grains, tunnelling aside, half is carried below 47 cm⁻¹ and nine tenths below 119, and the lowest three branches carry 57%. Tunnelling isn't calculated again for the mean values without four-phonon scattering and with one isotope of each element, but is held at 1.1 W/(m K).", "By the fitted force constants, the lowest optical mode at Γ is 45 cm⁻¹, with 36% of its kinetic energy on C (15% on C5 and 11% on C1), 23% on Cl, 21% on Mn and 10% on N; and the lowest mode of the waves that double the cell, at q = (0, 1/2, 0), is 18 cm⁻¹, moving the atoms mostly along a, with 43% of its kinetic energy on Se, 18% on Cl, 15% on Mn, 12% on C and 11% on N. Under 40 cm⁻¹ the fit can be off by tens of cm⁻¹, and can hide a weak instability. A mode can be low because its atoms are heavy, so these shares needn't show which atom is held most loosely.", "At 600 K its phonons are strongly damped. Heat then also shifts their frequencies, which is left out, and can change the value by a third or more. The widths and the four-phonon share may be too high, and the conductivity too low, since the crystal has stiff bonds, with phonons up to 3210 cm⁻¹, and where such bonds swing, as in a molecular ion, this method can overstate four-phonon scattering. Hydrogen's zero-point motion is large, and its effect on the force constants is left out. In our test, r²SCAN gave LiH 1.5 times its measured conductivity, and NaH 3 times a pressed pellet's.", "In its harmonic spectrum, by frozen waves, a mode at Γ or on the zone's boundary is too soft, beside the calculation's noise, to be sure of its frequency or that it's real."]}, "run_times": {"this_property": ["Drawing of randomly displaced supercells: 9 s on 4 vCPUs (AMD EPYC).", "r²SCAN+rVV10 single point, 74 runs (spin-polarised): from 23 s (174 atoms, 4 k-points) to 4.1 min (290 atoms, 9 k-points) on 16 vCPUs (AMD EPYC), summing to 83 min.", "PBEsol+U single point (58 atoms, 18 k-points, spin-polarised): 13 s on 16 vCPUs (AMD EPYC).", "PBEsol+U relaxation, 3 runs (58 atoms, spin-polarised): from 24 s (18 k-points, 2 steps) to 60 s (18 k-points, 13 steps) on 16 vCPUs (AMD EPYC), summing to 2.3 min.", "PBEsol+U single point with band energies, 2 runs (58 atoms, 60 k-points, spin-polarised): 51 s (bands at 17 k-points) and 93 s (bands at 65 k-points) on 16 vCPUs (AMD EPYC).", "PBEsol+U DFPT permittivity and Born charges with their ground state (58 atoms, 24 k-points, further k-points of its own for the field's response, spin-polarised): 3.5 min on 16 vCPUs (AMD EPYC).", "phono3py and FourPhonon, phonon Boltzmann transport with three-phonon scattering and randomly sampled four-phonon processes, after a fit of force constants to given forces (29 atoms, 165 three-phonon q-points): 16 min on 32 vCPUs (AMD EPYC).", "Together these used 33 vCPU-hours."]}}